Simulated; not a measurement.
{"property": "core-level binding energies and their shifts (XPS)", "surface": "Si(100)-(2×1), with one NH₂ and one H on each dimer, and every NH₂ on the same side of the row", "species": "AlMe2Cl (chlorodimethylaluminium), adsorbed whole. Its Al is bonded to 1 N of the surface. It accepts 1 hydrogen bond.", "structure_from": "r²SCAN+rVV10 in our DFT code relaxed it, after a search with a learned potential. It's the lowest structure found in which the adsorbate stays whole, and its reactions, which may lead lower, weren't searched for. In that functional it lies at -1.63 eV from the clean slab and the free adsorbate.", "series": ["Core levels after adsorption of the methylaluminium chlorides on Si(100)-(2×1), with one NH₂ and one H on each dimer, and every NH₂ on the same side of the row, changing the number of Cl", "Core levels after adsorption of compounds of Al on Si(100)-(2×1), with one NH₂ and one H on each dimer, and every NH₂ on the same side of the row, changing the ligands", "Core levels after adsorption of AlMe2Cl on Si(100), changing how the surface is ended"], "slab": "The slab was cut from the bulk crystal, with 7 atomic layers and an H-capped back. The lowest 2 layers and their H are held. The top's arrangement is the lowest in DFT of several that annealing with the learned potential PET-MAD-S proposed. Here its cell has 56 Si, 34 H, 4 N, Al, 2 C and Cl in all, on 1.18 nm², which makes 0.85 of the added species per nm².", "definition": "A binding energy is the energy that takes one electron out of that atom's core shell, with the other electrons relaxed and the nuclei held, as in the main line of an X-ray photoelectron spectrum (XPS). It counts from the clean face's vacuum level, with the substrate's own lines held where they are on the clean face, as spectra are aligned in practice. A measured spectrum counts from the sample's Fermi level, and so lies several eV lower, so it's the distances between the lines here, the substrate's included, that compare with one. A shift is this line less the other, so that a positive one is a higher binding energy. Its initial-state part is the change in the depth of the shell's Kohn–Sham level without a hole, and its final-state part is the rest, which is negative where the hole is better screened. Satellites, multiplets and vibrations are left out.", "method": "Plane-wave PAW DFT in VASP 6.6.1, in r²SCAN, HSE06 and PBEsol, all on that one structure, with a cutoff of 450 eV, real-space projectors, Gaussian smearing of 0.05 eV, a shifted 2×2 mesh, and the Coulomb kernel cut off across the vacuum. The PAW files are Si_GW, H, N_GW, Al_GW, C and Cl_GW. Each energy is the difference of two self-consistent total energies, with and without the hole (ΔSCF). The hole is spherical and has no spin, and the rest of the core is frozen. The runs have no spin. The electron leaves the slab. Our own classical correction turns the thin slab, with a hole in every cell, into a thick solid with one hole. It treats the hole as a charge in a layered dielectric (after Komsa and Pasquarello, Phys. Rev. Lett. 110, 095505, 2013), whose permittivity is the slab's own answer to a field in r²SCAN. With a hole the bands' fillings are held, with few or no empty bands, so VASP's warnings of too few bands and of their order are expected. The energy is minimised until a step gains under 3 meV, or for at most 16 steps (twice, if those still gain over 30), in PBEsol from the ground state's orbitals, and then in each other functional from the last one's. That aims at the state which grows out of the ground state, though where the hole pulls an empty level down, electrons can drift into it. HSE06 took one point of that mesh, plus r²SCAN's change from there to the whole mesh. Charges are Bader's, from critic2, and count the hole's own. They're only a rough guide to a shift, since a hole makes its atom's basin swell, and the border between two atoms of one element moves easily. So a species' gain of Bader electrons overstates what the hole draws from the slab, most of all where its atom is bonded to the surface. A bond here is a distance within about 0.4 Å of the sum of two covalent radii.", "scale": "The calculation gives only differences, so each functional is made to match one measured line of each element, which no shift depends on: Al 2p3/2 at 72.7 eV from the Fermi level in aluminium (as given by Preobrajenski et al., 2021), with HSE06 made to match r²SCAN on AlCl3 gas instead; Cl 2p3/2 at 207.39 eV in HCl gas (as given by Beach, 1985); C 1s at 290.84 eV in CH4 gas (as given by Wang and Chong, 2025); N 1s at 405.52 eV in NH3 gas (as given by Jana and Herbert, 2023); Si 2p3/2 at 107.1 eV in SiH4 gas (our estimate from the 107.3 eV that Ozaki et al., 2016 give for Si 2p, which we take for the doublet's centre). ", "known_errors": "Our lab check was on bare and ended faces of Si, Ge, diamond and SiC, small organic molecules on Si and Ge, and bare III–V faces. r²SCAN missed 31 measured shifts between two lines of one element in one sample by 0.12 eV on average, or 25% of their mean size (HSE06 by 0.12 eV and PBEsol by 0.14 eV), and by 0.6 at most, and had the right sign in 24 of the 25 of 0.2 eV or more. It missed 6 distances between lines of unlike elements by 0.17 eV on average, or 0.06% (HSE06 by 0.16 eV and PBEsol by 0.24 eV), and by 0.3 at most. In a change of those from one species or surface to another it missed by 0.23 eV, or 25% of the changes' mean size. That met our own marks. It had no case like this one, with such a species on this sort of substrate, so these values' errors may be larger. The scale of Al is set in a metallic crystal, and carries over to other materials less well. On such scales r²SCAN's binding energies of gases were off from measurements by -0.1 to +0.1 eV for Sn, -1.2 to -0.3 eV for Ti, -1.1 to -0.3 eV for Cr, +0.3 to +0.4 eV for Fe and +0.2 to +0.9 eV for Co (at most 0.3%), and no other element was tested. A distance between such a line and another element's has that error too, and shifts between like compounds should be surer. On the molecules by which we chose the PAW files, r²SCAN's shifts differed on average from those of all-electron PySCF, whose whole core relaxes, by 0.15 eV for Al (6%; 6 molecules; 0.09 eV in the final-state part alone), 0.09 eV for Cl (3%; 7 molecules; 0.03 eV in the final-state part alone), 0.05 eV for C (1%; 10 molecules; 0.03 eV in the final-state part alone), 0.04 eV for N (1%; 8 molecules; 0.02 eV in the final-state part alone) and 0.18 eV for Si (7%; 6 molecules; 0.11 eV in the final-state part alone). In tests on a few insulators and semiconductors, a line moved by 0.03 eV on average and 0.16 at most with the holes twice as far apart, at the same coverage (21 holes, in PBEsol); by 0.03 eV on average and 0.10 at most with a thicker slab (9 holes, in PBEsol); by 0.01 eV on average and 0.08 at most with a finer k-mesh (15 holes, in PBEsol); by 0.03 eV on average and 0.13 at most with a cutoff of 600 eV and exact projectors (9 holes, in r²SCAN). No shift of a surface species from a free molecule was checked against measurements, and such a one also has the error of the face's vacuum level. The lines are for this coverage, and include the field of the species in the other cells. In three PBEsol tests outside metals, a quarter of the coverage moved a line by 0.14 to 0.37 eV, or 14 to 27% of the species' change to the vacuum level. A line also depends on its structure: bonds 0.02 Å shorter moved one molecule's Hf 4f by 0.22 eV.", "substrate": {"about": "Its own lines are of a hole on one atom near the clean slab's middle, which is only 6 Å under its outermost atoms, moved by their initial-state shifts to the mean of that element's atoms there.", "binding_energy_eV": {"Si 2p3/2": {"r²SCAN": 103.25, "HSE06": 103.36, "PBEsol": 103.39}}, "standard_deviation_of_those_atoms'_levels_in_r²SCAN_eV": {"Si": 0.16}, "electronic_permittivity_in_the_slab's_middle_in_r²SCAN": 11.4, "change_of_the_vacuum_level_from_the_clean_face's_in_r²SCAN_eV": 0.66}, "lines": [{"line": "Al 2p3/2", "atom": "Al1", "which_is": "Al in AlMe2Cl, bonded to 2 C and Cl, and to N of the surface", "atoms_like_it_with_itself": 1, "bond_lengths_ang": {"C": [1.96, 1.96], "Cl": [2.19], "surface N": [2.01]}, "height_over_the_clean_face's_outermost_heavy_atom_ang": 1.7, "binding_energy_eV": {"r²SCAN": 77.35, "HSE06": 77.29, "PBEsol": 77.22}, "shifts": [{"from": "free AlMe2Cl's Al bonded to 2 C and Cl", "eV": {"r²SCAN": -3.1, "HSE06": -3.14, "PBEsol": -3.15}, "initial-state_part_in_r²SCAN_eV": -1.56, "final-state_part_in_r²SCAN_eV": -1.54}], "in_r²SCAN": {"bader_charge_without_and_with_the_hole_e": [2.33, 2.44], "species'_gain_of_bader_electrons_with_the_hole": 0.19, "correction_for_the_hole's_images_already_included_eV": 3.18}}, {"line": "Cl 2p3/2", "atom": "Cl2", "which_is": "Cl in AlMe2Cl, bonded to Al", "atoms_like_it_with_itself": 1, "bond_lengths_ang": {"Al": [2.19]}, "hydrogen_bonds": ["accepted from N, 2.43 Å from the H"], "height_over_the_clean_face's_outermost_heavy_atom_ang": 1.2, "binding_energy_eV": {"r²SCAN": 202.75, "HSE06": 202.72, "PBEsol": 202.76}, "shifts": [{"from": "free AlMe2Cl's Cl bonded to Al", "eV": {"r²SCAN": -2.6, "HSE06": -2.61, "PBEsol": -2.61}, "initial-state_part_in_r²SCAN_eV": -0.93, "final-state_part_in_r²SCAN_eV": -1.67}], "in_r²SCAN": {"bader_charge_without_and_with_the_hole_e": [-0.83, -0.03], "species'_gain_of_bader_electrons_with_the_hole": 0.11, "correction_for_the_hole's_images_already_included_eV": 3.05}}, {"line": "C 1s", "atom": "C3", "which_is": "C in AlMe2Cl, bonded to 3 H and Al", "atoms_like_it_with_itself": 2, "bond_lengths_ang": {"H": [1.09, 1.1, 1.1], "Al": [1.96]}, "height_over_the_clean_face's_outermost_heavy_atom_ang": 2.8, "binding_energy_eV": {"r²SCAN": 287.59, "HSE06": 287.63, "PBEsol": 287.67}, "shifts": [{"from": "free AlMe2Cl's C bonded to 3 H and Al", "eV": {"r²SCAN": -2.31, "HSE06": -2.31, "PBEsol": -2.32}, "initial-state_part_in_r²SCAN_eV": -1.21, "final-state_part_in_r²SCAN_eV": -1.1}], "in_r²SCAN": {"bader_charge_without_and_with_the_hole_e": [-0.7, -1.37], "species'_gain_of_bader_electrons_with_the_hole": 0.08, "range_of_the_like_atoms'_initial-state_shifts_from_this_one_eV": [0.0, 0.08], "correction_for_the_hole's_images_already_included_eV": 3.38}}, {"line": "N 1s", "atom": "N4", "which_is": "surface N bonded to 2 H and Si, and to Al of the species", "atoms_like_it_with_itself": 1, "bond_lengths_ang": {"H": [1.02, 1.03], "Si": [1.84], "species Al": [2.01]}, "hydrogen_bonds": ["donated to N, 2.19 Å from the H"], "height_over_the_clean_face's_outermost_heavy_atom_ang": -0.1, "binding_energy_eV": {"r²SCAN": 403.46, "HSE06": 403.49, "PBEsol": 403.38}, "in_r²SCAN": {"bader_charge_without_and_with_the_hole_e": [-1.74, -1.55], "correction_for_the_hole's_images_already_included_eV": 2.79}}], "agreement_of_the_functionals": {"shifts_whose_sign_they_agree_on": 3, "shifts_whose_sign_they_disagree_on": 0, "their_mean_span": "0.02 eV, or 1% of the shifts' mean size"}, "clean_face's_top_atoms'_binding_energies_in_r²SCAN_eV": ["N bonded to 2 H and Si, 0.0 Å deep: 402.50"], "structure": {"about": "In Å, with z along the outward normal. The atoms with lines are numbered, and the rest of the species and the slab's nearest atoms follow.", "cell_ang": [[10.872, 0.0, 0.0], [0.0, 10.872, 0.0], [0.0, 0.0, 25.0]], "atoms": ["Al1 0.00 0.00 0.00", "Cl2 2.10 0.35 -0.51", "C3 -0.71 1.47 1.08", "N4 -0.93 0.24 -1.76", "C -0.33 -1.88 0.45", "H 0.39 -2.25 1.19", "H -0.24 -2.54 -0.41", "H -1.33 -2.03 0.88", "H -1.79 1.40 1.23", "H -0.52 2.45 0.63", "H -0.26 1.50 2.08", "H -1.33 1.18 -1.76", "H -1.74 -0.40 -1.68", "Si -0.19 -0.10 -3.40", "H 2.13 2.73 -0.98", "H -2.80 -2.70 -0.97", "H 1.87 -2.24 -1.98", "H -0.79 -4.81 -1.98", "H 4.74 0.62 -1.97", "N -3.10 -2.12 -1.74", "N 2.36 3.39 -1.72", "Si -1.94 -0.99 -4.69", "Si 1.54 -1.79 -3.35", "Si 0.77 1.76 -4.51"]}, "run_times": ["the ground state of a slab in VASP, in PBEsol and then r²SCAN, with its answer to a field (98 atoms): 447 s on 16 vCPUs (AMD EPYC).", "the ground state of a slab in VASP, in PBEsol and then r²SCAN and then HSE06 (98 atoms): 541 s on 16 vCPUs (AMD EPYC).", "a core hole of a slab in VASP, in PBEsol and then r²SCAN, 4 runs (98 atoms): 282 to 498 s each on 16 vCPUs (AMD EPYC, Intel Xeon).", "a core hole of a slab in VASP, in PBEsol and then r²SCAN and then HSE06, 4 runs (98 atoms): 359 to 556 s each on 16 vCPUs (AMD EPYC)."]}